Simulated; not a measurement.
{"formula": "TmMgIn", "space_group": "P-62m", "property": "electric field gradients and quadrupole couplings", "method": {"name": "r²SCAN", "program": "our DFT code", "known_error": "In our tests on 74 crystals, 83 quadrupole couplings of various elements lay typically 10% from the measured ones, and within 25% four times in five, though small ones can be far off."}, "notes": ["The gradients are for atoms at rest. Vzz is the tensor's principal value of largest size. A coupling is the size of eQVzz/h, for the isotope's tabulated quadrupole moment Q (Stone, IAEA, INDC(NDS)-0833, 2021). A site's number counts its element's sites in the structure's order.", "Spin–orbit coupling is left out, which can move the gradients at and beside In. In our tests it moved some heavy elements' by next to nothing, and Bi's in Bi₂Se₃ by over half.", "In our tests on five metals of lanthanides with 4f in the core, each relaxed in both codes, our DFT code's and VASP's gradients at atoms other than the lanthanide and Pt differed by up to a quarter, and small ones and their asymmetries by more.", "Any hyperfine field from the 4f moments of Tm is left out.", "The remaining notes are on the crystal's structure and ground state.", "Tm is calculated as trivalent, with its 4f electrons held in the core, so their moment and levels are left out. Its PAW file is pslibrary's, regenerated with an added f projector that was set by agreement with VASP."], "caution": "Some of these results are doubtful; see the notes after them.", "values": {"sites": {"Tm": {"Vzz_1e21_V_per_m2": null}, "Mg": {"Vzz_1e21_V_per_m2": 0.24, "asymmetry": 0.1, "isotope": "25Mg", "quadrupole_coupling_size_MHz": 1.17, "highest_NQR_line_MHz": 0.35}, "In1": {"Vzz_1e21_V_per_m2": -3.61, "asymmetry": 0.0, "Vzz_axis": "along c", "isotope": "115In", "quadrupole_coupling_size_MHz": 67.4, "highest_NQR_line_MHz": 11.2}, "In2": {"Vzz_1e21_V_per_m2": -6.75, "asymmetry": 0.0, "Vzz_axis": "along c", "isotope": "115In", "quadrupole_coupling_size_MHz": 126, "highest_NQR_line_MHz": 21.0}}}, "structure": {"cell": {"a": 7.422, "c": 4.621}, "sites": [["Tm", "3f", 0.4362, 0, 0], ["Mg", "3g", 0.7585, 0, 0.5], ["In", "1a", 0, 0, 0], ["In", "2d", "1/3", "2/3", 0.5]], "relaxed_in": "r²SCAN", "starting_structure": "a calculated one from the Materials Project"}, "ground_state": {"method": "r²SCAN", "program": "our DFT code", "energy_above_hull_meV_per_atom": 0, "magnetic_order_without_4f_moments": "none"}, "notes_on_the_results": {"notes": ["In 10²¹ V/m², Vzz comes out as −11.9 (asymmetry 0.93) at Tm. That isn't given as a value, since the 4f electrons are frozen as a round shell, which leaves out their own gradient.", "By Löwdin's projections, In1's p orbital along the axis of Vzz holds 1.26 electrons, and the two across it 1.12 each on average; In2's p orbital along the axis of Vzz holds 1.08 electrons, and the two across it 1.06 each on average. These counts move charge from anions to cations, so they compare only between sites with like neighbours, and to about 0.03 electron. In our tests an imbalance of under 0.2 electron followed the gradient poorly.", "At Mg, a coarser mesh of k-points may change the gradient by up to a quarter, or by 0.04 × 10²¹ V/m² where it is small.", "Where the asymmetry is near 1, Vzz's sign and axis say little."]}, "run_times": {"this_property": ["Our DFT code, r²SCAN single point with electric field gradients (9 atoms, 2,178 k-points): 17 s on 16 vCPUs (AMD EPYC).", "Our DFT code, r²SCAN single point with electric field gradients (9 atoms, 1,134 k-points): 32 s on 4 vCPUs (AMD EPYC).", "Our DFT code, r²SCAN single point (9 atoms, 539 k-points): 30 s on 4 vCPUs (AMD EPYC).", "Together these used 8.7 vCPU-minutes."]}}